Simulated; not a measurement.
{"formula": "Na6MnBr6Cl2", "space_group": "Fm-3m", "property": "magnetic ground state among collinear orders", "method": {"name": "r²SCAN+U+rVV10 (U = 1.7 eV on Mn)", "program": "dft", "known_error": "On oxides and halides with a U in our tests, it told rightly whether a magnet has a net moment or is an antiferromagnet in 158 of 184, missed measured ordered moments by 0.3 μB on average, and gave an order to 10 of 11 that really have none. Its competing phases and elements may have used any of our builds. Put on one zero, their energies agreed within 0.13 meV per atom in nine of ten, but about one magnetic run in fifty ended in another state."}, "notes": ["The moments are spins alone, and a site's is that within a sphere whose radius is about 0.4 of its atom's shortest bond.", "In our tests on five chlorides and bromides, the gap in r²SCAN with a U was up to 1.5 eV too narrow."], "caution": "Some of these results are doubtful; see the notes after them.", "values": {"magnetic_order": "antiferromagnetic", "kind_of_order_is_decided_in_this_method": true, "net_moment_μB_per_formula_unit": 0.0, "site_moments_μB": {"Mn": [4.58, -4.58]}, "list_of_orders": [{"order": "the ground state's order (spins opposed in 2/3 of the Mn–Mn pairs at 8.15 Å)", "energy_meV_per_magnetic_atom": -0.7}, {"order": "spins opposed in half of the Mn–Mn pairs at 8.15 Å", "energy_meV_per_magnetic_atom": -0.5}, {"order": "parallel spins", "energy_meV_per_magnetic_atom": 0}]}, "structure": {"cell": {"a": 11.532}, "sites": [["Na", "24d", 0, 0.25, 0.25], ["Mn", "4a", 0, 0, 0], ["Br", "24e", 0.2358, 0, 0], ["Cl", "8c", 0.25, 0.25, 0.25]], "relaxed_in": "r²SCAN+U+rVV10 (U = 1.7 eV on Mn)", "starting_structure": "a calculated one, made by putting other elements into a structure from the Materials Project or the Crystallography Open Database and relaxing it with the learned potential PET-OMat"}, "ground_state": {"method": "r²SCAN+U+rVV10", "program": "dft", "energy_above_hull_meV_per_atom": 9}, "notes_on_the_results": {"notes": ["By their coarse meshes of k-points, the list's energies can be several meV off.", "Spins are opposed in 2/3 of the Mn–Mn pairs at 8.15 Å and in none at 11.53 Å. The spins form alternating (100) layers, 5.8 Å apart. With its spins parallel, the net moment is 5.00 μB per formula unit, which counts the spin outside the spheres too. The spins lie 8.2 Å or more apart and hardly couple, so they would be paramagnetic at all but the lowest temperatures.", "This is the lowest state found from three collinear starts. The list's distances and energies, per Mn, are from rougher runs with fewer k-points, on the structure relaxed from parallel spins. With the full k-points, and relaxed only where that promised a gain, this state lies 0.7 meV per Mn below parallel spins. Relaxing this order promised next to no gain, so its structure is the one to which the parallel start relaxed."]}}